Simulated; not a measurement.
{"formula": "PtSeO3", "space_group": "P2_1/m", "property": "Seebeck coefficient against doping and temperature", "of": {"carriers": "holes"}, "method": {"name": "Boltzmann equation at a constant relaxation time, on r²SCAN's bands with spin–orbit coupling and without rVV10", "program": "The DFT code and BoltzTraP2 26.3.1", "known_error": "In our only tests with gaps over 1 eV in r²SCAN, on three oxides and TiCoSb, whose gaps reach 2.2 eV, it fell short of all 14 measured coefficients, typically by a third."}, "notes": ["BoltzTraP2 interpolated the bands from 301 k-points that symmetry leaves distinct, and misses further points near the edges by about 1 meV.", "Each mass is that of one parabolic band with as many holes and the same conductivity or Seebeck coefficient.", "The values without an axis are for grains of all orientations side by side. In so low a symmetry the axes are the conductivity's principal ones, which are found anew at each doping and temperature.", "While one sign of carrier conducts, the coefficient depends on how the relaxation time changes with energy, and not on its length. The second set of values has scattering in proportion to the density of states, which in doped crystals missed measurements by more, nearly always falling short, and sometimes had the wrong sign.", "Doping only moves the Fermi level in the static crystal's bands, which is crude at 10²¹ per cm³. Phonon drag and polarons are left out, and whether the crystal can be so doped or so heated isn't calculated.", "The remaining notes are on the crystal's structure and ground state.", "In our tests on compounds of Rh, Ir, Pd, Pt or Au with oxygen or a halogen, the gap in r²SCAN+rVV10 was typically 30 to 50% narrower than HSE06's, which may itself be too wide."], "caution": "Some of these results are doubtful; see the notes after them.", "values": {"net_doping_per_cm3": [1e+18, 1e+19, 1e+20, 1e+21], "seebeck_coefficient_microvolt_per_K": {"300 K": [666, 469, 280, 125], "600 K": [771, 573, 376, 188], "900 K": [814, 615, 417, 221]}, "seebeck_coefficient_with_scattering_by_density_of_states_microvolt_per_K": {"300 K": [559, 362, 178, 54], "600 K": [683, 485, 290, 116], "900 K": [746, 548, 351, 161]}, "seebeck_coefficient_by_axis_microvolt_per_K": {"best conducting": {"300 K": [683, 486, 296, 141], "600 K": [790, 592, 395, 205], "900 K": [828, 630, 432, 235]}, "second": {"300 K": [656, 458, 269, 111], "600 K": [752, 554, 356, 167], "900 K": [795, 597, 399, 203]}, "third": {"300 K": [645, 448, 258, 96], "600 K": [740, 542, 345, 156], "900 K": [787, 588, 390, 196]}}, "conductivity_over_relaxation_time_1e18_per_ohm_m_s": {"300 K": [0.01, 0.1, 1.0, 8.6], "600 K": [0.0074, 0.074, 0.73, 6.6], "900 K": [0.0054, 0.054, 0.54, 5.0]}, "conductivity_over_relaxation_time_by_axis_1e18_per_ohm_m_s": {"best conducting": {"300 K": [0.014, 0.14, 1.4, 14], "600 K": [0.012, 0.12, 1.2, 11], "900 K": [0.0097, 0.097, 0.96, 9.1]}, "second": {"300 K": [0.011, 0.11, 1.0, 8.3], "600 K": [0.0069, 0.068, 0.67, 5.7], "900 K": [0.0046, 0.046, 0.45, 4.0]}, "third": {"300 K": [0.0057, 0.056, 0.54, 3.9], "600 K": [0.0033, 0.033, 0.32, 2.6], "900 K": [0.0021, 0.021, 0.21, 1.8]}}, "undoped_seebeck_coefficient_microvolt_per_K": {"900 K": -372}, "undoped_seebeck_coefficient_with_scattering_by_density_of_states_microvolt_per_K": {"900 K": -558}, "undoped_seebeck_coefficient_by_axis_microvolt_per_K": {"best conducting": {"900 K": -818}, "second": {"900 K": 468}, "third": {"900 K": -447}}, "undoped_conductivity_over_relaxation_time_1e18_per_ohm_m_s": {"900 K": 8.5e-05}, "undoped_conductivity_over_relaxation_time_by_axis_1e18_per_ohm_m_s": {"best conducting": {"900 K": 0.00014}, "second": {"900 K": 7.7e-05}, "third": {"900 K": 3.9e-05}}, "undoped_carriers_of_each_sign_per_cm3": {"900 K": 5400000000000000.0}, "fermi_level_below_the_valence_band_top_eV": {"300 K": [-0.13, -0.07, 0.0, 0.08], "600 K": [-0.33, -0.21, -0.09, 0.04], "900 K": [-0.56, -0.39, -0.21, -0.02]}, "conductivity_mass_in_electron_masses": {"300 K": [2.7, 2.8, 2.8, 3.3], "600 K": [3.8, 3.8, 3.8, 4.3], "900 K": [5.2, 5.2, 5.2, 5.7]}, "seebeck_mass_in_electron_masses": {"300 K": [3.8, 3.8, 4.0, 4.7], "600 K": [4.3, 4.3, 4.3, 4.3], "900 K": [4.0, 4.0, 4.0, 3.8]}, "highest_power_factor_over_relaxation_time_1e10_W_per_m_K2_s": {"300 K": 13, "600 K": 23, "900 K": 24}, "doping_at_that_power_factor_per_cm3": {"300 K": 9e+20, "600 K": 1e+21, "900 K": 1e+21}, "seebeck_coefficient_at_that_power_factor_microvolt_per_K": {"300 K": 134, "600 K": 188, "900 K": 221}, "gap_of_these_bands_eV": 1.91}, "structure": {"cell": {"a": 4.091, "b": 6.773, "c": 5.256, "beta": 88.07}, "sites": [["Pt", "2a", 0, 0, 0], ["Se", "2e", 0.4951, 0.25, 0.6421], ["O", "2e", 0.2632, 0.25, 0.9481], ["O", "4f", 0.2672, 0.551, 0.3053]], "relaxed_in": "r²SCAN+rVV10", "starting_structure": "a calculated one from the Alexandria database"}, "ground_state": {"method": "r²SCAN+rVV10", "program": "dft", "energy_above_hull_meV_per_atom": 79, "magnetic_order": "none"}, "notes_on_the_results": {"notes": ["The bands have a gap of 1.91 eV, against a gap of 2.01 eV without spin–orbit coupling.", "Within 0.3 eV of their top, the valence bands have maxima at the zone-boundary point k = (0, 0, 0.5) (one valley), at the zone-boundary point k = (0.5, 0, 0) (one valley, 0.04 eV lower) and at Γ (one valley, 0.22 eV lower). Here k is in the reciprocal axes of the conventional cell. Valleys with a barrier of under 15 meV between them count as one.", "The undoped values hang on the gap, and the coefficient above all on the assumption that electrons and holes have the same relaxation time. At 900 K they hold only for a perfect crystal, since a real one's defects can outnumber so few carriers. At 900 K the coefficient can be tens of μV/K off, since the sums count no state over 18 kT from the Fermi level. At 300 and 600 K the gap is too wide for the sums to give them.", "The highest power factor is sought among the dopings of 10¹⁷ to 10²¹ per cm³ that give the coefficient the carriers' own sign, and leave the Fermi level within 0.5 eV of the gap. At 600 and 900 K it is still rising at one of those limits."]}, "run_times": {"this_property": ["r²SCAN single point, 2 runs (10 atoms): 9 s (72 k-points) and 18 s (280 k-points) on 4 vCPUs (AMD EPYC).", "r²SCAN single point with band energies (10 atoms, 72 k-points, bands at 142 k-points): 9 s on 16 vCPUs (AMD EPYC).", "r²SCAN single point with band energies, 2 runs (10 atoms, 72 k-points): 11 s (bands at 15 k-points) and 13 s (bands at 34 k-points) on 4 vCPUs (AMD EPYC).", "r²SCAN+SOC single point with band energies, 3 runs (10 atoms, 72 k-points): from 11 s (bands at 5 k-points) to 44 s (bands at 246 k-points) on 16 vCPUs, summing to 95 s.", "BoltzTraP2, band interpolation and Boltzmann transport (10 atoms, 9 bands, 301 irreducible k-points): 8 s on 4 vCPUs (AMD EPYC).", "BoltzTraP2, band interpolation and search for valleys (10 atoms, 9 bands, 301 irreducible k-points): 5 s on 4 vCPUs (AMD EPYC).", "Together these used 32 vCPU-minutes."]}}